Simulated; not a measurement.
{"formula": "TeO2", "space_group": "P4_12_12", "property": "a dopant's or impurity's charge states, levels and formation energy", "of": {"defect": "Cl on O's site"}, "series": ["Guests on O's site in TeO2 (P4_12_12)", "Cl on O's site in different crystals"], "results": {"r²SCAN": {"method": {"name": "r²SCAN supercell at one k-point, searched from several starting structures in PBEsol, corrected for its size, and set against HSE06's band edges, with the energies of the states that are stable or nearly so from a larger supercell of 96 atoms", "program": "VASP 6.6.1 for the supercells and the alignment of the band edges, and our DFT code for the host's permittivities, gap in HSE06 and competing phases, with our own scripts for the search, the relaxations and the size correction", "known_error": "As it's run here, 16 levels of single donors were 0.12 eV from measured ones on average, or 39% of their mean depth. It gave no value for 4 more, which may be the harder ones. The tests of the method as it's run here weren't blind: the calculation, and our rules for which values count, were refined after results on those cases had been seen, though nothing was fitted to them. With earlier builds and no larger supercell, a blind test missed our pass mark on 20 donors, whose depths were 0.15 eV from measured ones on average (75% of the mean depth). Formation energies were checked only for 8 interstitial 3d metals in Si, and were 0.43 eV (16%) from measured ones on average, and mostly too low.", "formation_energies": "They are VASP's, all lowered by 0.15 eV, which is our DFT code's difference from it on single points at a charge of +1, each with its own elements. That is because VASP's PAW files here are lighter."}, "values": {"host_band_gap_in_HSE06_eV": 4.17, "stable_charges": [1, -1], "further_charges_may_be_stable": true, "transition_levels": [{"charges": "+1/-1", "above_valence_band_eV": 3.02, "below_conduction_band_eV": 1.15}], "formation_energy_with_fermi_level_at_valence_band_top_eV": {"+1": -0.71, "0": 2.62, "-1": 5.32}, "formation_energy_with_fermi_level_in_mid_gap_eV": 1.37, "growth_for_these_energies": {"favours_the_defect": "most", "chemical_potentials_from_elements_at_0_K_eV": {"Cl": -1.2, "O": -1.58}, "in_equilibrium_with": ["Cl₂ gas at 1000 K and 1 bar", "elemental Te"]}, "capture_of_a_carrier": {"charge_before": -1, "captures": "hole", "zero_phonon_line_eV": 2.7, "relaxation_energy_eV": 1.44, "mean_phonon_energy_meV": 41, "huang_rhys_factor": 35.1, "classical_barrier_to_nonradiative_capture_eV": 0.28, "emission_peak_if_radiative_eV": 1.27, "emission_width_at_300_K_eV": 0.7}}, "bader_charges": {"method": "Bader's partition of r²SCAN's density in our DFT code, on VASP's structures and spins, in units of e. They are usually much smaller than formal charges.", "by_the_cell's_charge": {"+1": {"guest": -0.55, "atom_that_it_replaces": -1.24, "nearest_neighbours": [{"element": "Te", "count": 3, "mean_charge": 2.45, "in_the_perfect_crystal": 2.48}, {"element": "O", "count": 4, "mean_charge": -1.23, "in_the_perfect_crystal": -1.24}]}, "−1": {"guest": -0.61, "atom_that_it_replaces": -1.24, "nearest_neighbours": [{"element": "Te", "count": 3, "mean_charge": 2.36, "in_the_perfect_crystal": 2.48}, {"element": "O", "count": 5, "mean_charge": -1.25, "in_the_perfect_crystal": -1.24}]}}}, "second_code": {"method": "Our DFT code repeated the stable states in r²SCAN as single points on VASP's structures and spins, with its own PAW files and its own energies of the elements. It then searched each for a lower electronic state, with the spin free and the atoms held. The structures, the band edges, any change in a larger supercell and any hydrogen-like estimate are taken from the first calculation, so those aren't checked.", "levels_above_valence_band": {"(+1/−1)": {"VASP_eV": 3.02, "dft_eV": 3.05, "difference_as_percent_of_the_gap": 0.7}}, "formation_energy_from_the_elements_in_mid_gap": {"VASP_eV": 1.9, "dft_eV": 1.75, "difference_as_percent": -7.7}, "search_by_charge": {"+1": "It found no state more than 0.05 eV lower.", "−1": "It found no state more than 0.05 eV lower."}}}, "HSE06": {"method": {"name": "HSE06 supercell at one k-point, with the atoms relaxed from where r²SCAN left them after a search in PBEsol, and corrected for its size, with r²SCAN's changes of energy in a larger supercell of 96 atoms", "program": "Our DFT code, after the semilocal runs in VASP 6.6.1, with our own scripts for the search, the relaxations and the size correction", "known_error": "As it's run here, 19 levels of single donors were 0.10 eV from measured ones on average, or 32% of their mean depth. It gave no value for 1 more, which may be the harder ones. The tests of the method as it's run here weren't blind: the calculation, and our rules for which values count, were refined after results on those cases had been seen, though nothing was fitted to them. With an earlier build of VASP, no larger supercell and the atoms held, a blind test missed our pass mark on 20 donors, whose depths were 0.13 eV from measured ones on average (59% of the mean depth)."}, "values": {"host_band_gap_eV": 4.2, "stable_charges": [1, -1], "further_charges_may_be_stable": true, "transition_levels": [{"charges": "+1/-1", "above_valence_band_eV": 2.96, "below_conduction_band_eV": 1.24}]}}, "DD-RSH-CAM": {"method": {"name": "DD-RSH-CAM supercell at one k-point, with the atoms relaxed from where r²SCAN left them after a search in PBEsol, and corrected for its size, with r²SCAN's changes of energy in a larger supercell of 96 atoms", "program": "Our DFT code, after the semilocal runs in VASP 6.6.1, with our own scripts for the search, the relaxations and the size correction", "known_error": "As it's run here, 20 levels of single donors were 0.15 eV from measured ones on average, or 50% of their mean depth, and mostly too deep. The tests of the method as it's run here weren't blind: the calculation, and our rules for which values count, were refined after results on those cases had been seen, though nothing was fitted to them. With an earlier build of VASP, no larger supercell and the atoms held, a blind test missed our pass mark on 17 donors, whose depths were 0.19 eV from measured ones on average (79% of the mean depth)."}, "values": {"host_band_gap_eV": 4.97, "stable_charges": [1, -1], "further_charges_may_be_stable": true, "transition_levels": [{"charges": "+1/-1", "above_valence_band_eV": 3.37, "below_conduction_band_eV": 1.6}]}}}, "agreement": "The functionals r²SCAN, HSE06 and DD-RSH-CAM agree that this defect can turn positive (a donor level) or negative (an acceptor level), and that it is stable at a charge of +1 and −1. A level counts here however deep it is, and needn't dope the crystal. Further charges may be stable in each. The one level that can be compared is (+1/−1): r²SCAN, HSE06 and DD-RSH-CAM put it 72%, 70% and 68% of the way up their gaps, and differ by 4% of the gap. These results aren't independent: the hybrids start from r²SCAN's structures and spins, or from each other's, and try no other charge, and r²SCAN takes HSE06's band edges.", "formation_energy_from_the_elements_in_mid_gap": {"about": "The guest comes from its element at 0 K, and any atom that it replaces returns to its own, so no compound limits their chemical potentials. The Fermi level is in the middle of HSE06's gap, and each method has its own lowest charge there. The elements have r²SCAN's structures and magnetic orders in each method, but for weak moments and moves worth under 0.05 eV, and any change that r²SCAN found in a larger supercell is added in each. Unless it's noted otherwise, the r²SCAN and rev-vdW-DF2 values are VASP's, shifted by our DFT code's difference from it on single points in r²SCAN. The HSE06 value comes from the same code and supercells as its levels, with no dispersion forces. The rev-vdW-DF2 value comes from single points in VASP on r²SCAN's structures and spins, at each charge within 0.5 eV of the lowest in r²SCAN. HSE06's and rev-vdW-DF2's formation energies haven't been checked against measurements.", "r²SCAN": {"program": "VASP, shifted towards our DFT code", "charge": 1, "energy_eV": 1.75}, "HSE06": {"program": "our DFT code", "charge": 1, "energy_eV": 1.88, "by_charge_with_fermi_level_at_valence_band_top_eV": {"+1": -0.22, "−1": 5.7}}, "rev-vdW-DF2": {"program": "VASP, shifted towards our DFT code", "charge": 1, "energy_eV": 1.56}, "agreement": {"on_the_sign": "they agree", "spread_eV": 0.32, "spread_as_percent_of_the_mean_size": 18}}, "explaining_quantities": {"about": "These are for the first supercell, and the charges that came out stable, except those whose energy is only an estimate. Each functional relaxes from the last one's structure, and stops once it's predicted to gain under 8 meV more (16 in r²SCAN, after its first step), so distances may be a few hundredths of an Å off its own minimum, or still the last one's. One k-point can split bonds that should be equal, by as much as 6% for a soft centre in a narrow gap, and so a splitting of that size doesn't show a real distortion. A guest's move off its site may be false too. Orbitals are Kohn–Sham ones at the supercell's one k-point, which misses the band edges, and count from that functional's own valence-band top with no correction for the cell's charge, so they aren't transition levels. The nearest atoms needn't all be bonded.", "host_band_edges_on_r²SCAN's_structure_with_the_mean_potentials_aligned": {"r²SCAN": {"valence_band_top_eV": 0.0, "conduction_band_bottom_eV": 3.41}, "HSE06": {"valence_band_top_eV": -0.56, "conduction_band_bottom_eV": 3.61}}, "host_static_permittivity_in_r²SCAN_principal_values": [19.5, 19.5, 24.2], "r²SCAN": {"moments_and_shares": "within VASP's atomic spheres", "nearest_atoms_of_the_replaced_atom_Å": {"Te": [1.88, 2.12]}, "by_charge": {"+1": {"nearest_atoms_Å": {"Te": [2.49, 2.66, 2.93], "O": [2.74, 2.88, 2.93, 3.01, 3.04]}, "guest_off_its_site_Å": 0.26, "largest_move_of_a_host_atom_Å": 0.55, "the_cell's_moment_μB": 0, "highest_filled_orbital": {"eV": 0.03, "percent_on_the_guest": 3}, "lowest_empty_orbital": {"eV": 3.41, "percent_on_the_guest": 5}}, "-1": {"nearest_atoms_Å": {"Te": [2.55, 2.77, 2.87], "O": [2.84, 2.93, 2.98, 2.98, 3.09, 3.17]}, "guest_off_its_site_Å": 0.31, "largest_move_of_a_host_atom_Å": 0.94, "the_cell's_moment_μB": 0, "highest_filled_orbital": {"eV": 1.0, "percent_on_the_guest": 3}, "lowest_empty_orbital": {"eV": 3.43, "percent_on_the_guest": 1}}}}, "HSE06": {"moments_and_shares": "Hirshfeld's and Voronoi's, in our DFT code", "nearest_atoms_of_the_replaced_atom_Å": {"Te": [1.87, 2.11]}, "by_charge": {"+1": {"nearest_atoms_Å": {"Te": [2.47, 2.65, 2.93], "O": [2.74, 2.89, 2.92, 3.0, 3.04]}, "guest_off_its_site_Å": 0.29, "largest_move_of_a_host_atom_Å": 0.55, "the_cell's_moment_μB": 0, "highest_filled_orbital": {"eV": 0.01, "percent_on_the_guest": 3}, "lowest_empty_orbital": {"eV": 4.26, "percent_on_the_guest": 7}}, "-1": {"nearest_atoms_Å": {"Te": [2.56, 2.75, 2.86], "O": [2.84, 2.91, 2.99, 3.01, 3.11, 3.17]}, "guest_off_its_site_Å": 0.35, "largest_move_of_a_host_atom_Å": 0.95, "the_cell's_moment_μB": 0, "highest_filled_orbital": {"eV": 1.05, "percent_on_the_guest": 3}, "lowest_empty_orbital": {"eV": 4.24, "percent_on_the_guest": 1}}}}, "DD-RSH-CAM": {"moments_and_shares": "Hirshfeld's and Voronoi's, in our DFT code", "nearest_atoms_of_the_replaced_atom_Å": {"Te": [1.85, 2.09]}, "by_charge": {"+1": {"nearest_atoms_Å": {"Te": [2.44, 2.68, 2.95], "O": [2.73, 2.88, 2.95, 2.97]}, "guest_off_its_site_Å": 0.31, "largest_move_of_a_host_atom_Å": 0.54, "the_cell's_moment_μB": 0, "highest_filled_orbital": {"eV": -0.04, "percent_on_the_guest": 2}, "lowest_empty_orbital": {"eV": 5.06, "percent_on_the_guest": 7}}, "-1": {"nearest_atoms_Å": {"Te": [2.56, 2.78, 2.86], "O": [2.87, 2.93, 3.01, 3.01, 3.11, 3.13]}, "guest_off_its_site_Å": 0.38, "largest_move_of_a_host_atom_Å": 1.02, "the_cell's_moment_μB": 0, "highest_filled_orbital": {"eV": 1.04, "percent_on_the_guest": 3}, "lowest_empty_orbital": {"eV": 5.01, "percent_on_the_guest": 1}}}}}, "structure": {"host": {"relaxed_in": "r²SCAN", "relaxed_by": "our DFT code", "cell": {"a": 4.844, "c": 7.703}, "sites": [["Te", "4a", 0.0299, 0.0299, 0], ["O", "8b", 0.1388, 0.2619, 0.1841]], "starting_structure": "a measured one from the Crystallography Open Database"}, "defect_in_r²SCAN": {"supercell_vectors_Å": [[-9.689, 0.0, 0.0], [0.0, -9.689, 0.0], [-4.844, -4.844, 7.703]], "the_16_nearest_atoms_from_the_guest_by_charge_Å": {"+1": [["Te", -0.51, -1.52, -1.9], ["Te", 2.13, 1.5, 0.53], ["O", -1.65, 0.18, -2.19], ["O", 0.93, 1.95, 1.91], ["O", -1.78, -2.08, 1.03], ["Te", -0.63, -1.56, 2.4], ["O", 1.21, -2.54, -1.07], ["O", 1.46, 2.5, -0.92], ["O", 0.76, -0.8, -3.06], ["Te", -3.04, 1.25, 0.45], ["O", -1.66, 2.78, 0.95], ["O", -2.2, -0.23, 2.85], ["O", 0.69, -3.13, 1.84], ["O", 3.15, 0.32, -1.97], ["O", 3.07, -2.0, 0.91], ["O", 2.67, -0.12, 2.83]], "-1": [["Te", -0.68, -1.52, -1.93], ["Te", 2.1, 1.77, 0.37], ["O", 0.76, 2.19, 1.64], ["Te", -0.82, -1.6, 2.23], ["O", 1.16, 2.38, -1.26], ["O", -1.97, -2.07, 0.83], ["O", -1.86, 0.2, -2.32], ["O", 1.03, -2.63, -1.27], ["O", 0.61, -0.74, -3.02], ["Te", -3.19, 1.19, 0.23], ["O", -1.89, 2.78, 0.74], ["O", 2.86, -1.96, 0.72], ["O", 0.5, -3.15, 1.62], ["O", -2.41, -0.3, 2.72], ["O", 2.99, 0.29, -2.15], ["O", 2.58, -0.12, 2.72]]}}}, "notes": {"on all the methods": ["Charges from +1 to −1 were calculated, in a supercell of 48 atoms whose images lie 9.7 Å apart. There, at one mean-value k-point, away from Γ, VASP relaxed 42 defect structures with PBEsol, and then, with r²SCAN, the best at each charge that the defect held. A relaxation stops, often at its first step in the second functional, once it is predicted to gain under 4 meV more in the first or 8 meV in the second (16 after its first step), and that gain is counted. One that runs out of steps may have up to 50 meV left. The size correction (after Kumagai and Oba) uses a static permittivity of 19 to 24 by axis. Of the structures in PBEsol, 20 began from random distortions, at charges of +1, 0 and −1, and two of these came to no usable end. Where PBEsol left other forms near the best there, the lowest few were relaxed in r²SCAN too. That stage, with its finds carried to nearby charges, lowered the first supercell's own state by 0.32 eV at −1.", "Only the nearest neighbours are listed, so longer bonds may be left out.", "Every value leaves out spin–orbit coupling, which in r²SCAN narrows the host's gap by 0.09 eV (3%).", "The host was relaxed with its symmetry kept. On a coarser k-mesh that both codes took, VASP's gap with the supercell's PAW files differs from our DFT code's in HSE06 by +0.014 eV (+0.3%), and in DD-RSH-CAM by −0.061 eV (−1.2%). The conduction-band bottom is set by our DFT code's gap, so depths below it from VASP's cells would change by as much against VASP's own.", "DD-RSH-CAM's share of exact exchange comes from the electronic permittivity in r²SCAN, and wasn't made self-consistent. Fitted to the screening in the random-phase approximation on r²SCAN's bands, its inverse range is 1.34 Å⁻¹.", "The search can still miss a lower structure. In 91 settled defects of a random sample, twelve further random starting structures at each charge that they held lowered the least energy at some Fermi level by over 0.1 eV in 11, in r²SCAN's first supercell. The median of those falls was 0.4 eV (17% of the gap), and the largest 1.9 eV. Counting unstable charges too, 27 of 424 states fell by over 0.1 eV. This record's values include no such further random structures.", "At a charge of −1, the stage with random starts replaced the search's earlier state, for a gain of under 0.5 eV. That earlier state didn't go on to any larger supercell or hybrid, where it could be the lower. ", "To scale any error here, 0.1 eV is 2.4% of this crystal's gap in HSE06. The tests and other runs of ours that the methods' notes cite mostly used earlier builds of the programs."], "on r²SCAN": ["Aligned by the mean electrostatic potential, HSE06's valence-band top lies 0.56 eV below r²SCAN's, and its conduction-band bottom 0.20 eV above r²SCAN's, whose gap is 3.41 eV with the supercell's settings. Unless it is said below, a deep level stays put while those edges move, so its depth changes by that edge's shift.", "With r²SCAN, VASP also relaxed the states that are stable or nearly so in a larger supercell, of 96 atoms whose images lie 12.4 Å apart, and corrected them likewise. That changed their energies by −0.05 eV at +1, −0.12 eV at 0 and +0.26 eV at −1. The results include those changes, while the structures are the first cell's. Any other charge takes the change of the nearest one that was repeated. Counting from the valence-band top, the first cell alone gave (+1/−1) at 2.86 eV. A still larger cell might move (+1/−1) by up to as much again, either way.", "The level (+1/−1) takes more than one electron at once (negative U), and there the charge 0 lies 0.32 eV higher.", "At a charge of +1, it has 3 Te at 2.49 to 2.93 Å and 4 O at 2.74 to 3.01 Å, where O had 3 Te at 1.88 to 2.93 Å and 4 O at 2.70 to 2.93 Å, and lies 0.3 Å off the site. At a charge of −1, it has 3 Te at 2.55 to 2.87 Å and 5 O at 2.84 to 3.09 Å, where O had 3 Te at 1.88 to 2.93 Å and 5 O at 2.70 to 2.93 Å, and lies 0.3 Å off the site, and one O atom has moved 0.9 Å off its site.", "At a charge of −1 the defect can capture a hole from the valence-band top, which frees 2.70 eV. The atoms then move, by 4.6 amu^½ Å in mass-weighted distance, and give 1.44 eV to phonons, so the emission peaks at 1.27 eV. That relaxation includes its change of +0.44 eV from the first supercell to the larger one in r²SCAN, since that cell changed the two charges' energies unequally. Of the first supercell's 1.00 eV, 0.17 eV is the correction for the cell's size, mostly for the ions' polarisation beyond it. The motion and its forces are only those within the cell. By the forces that set off that motion, the phonons' mean energy is 41 meV, and so the Huang–Rhys factor is 35. That makes the band 0.57 eV wide at half its height in the cold, and 0.70 eV at 300 K. The two states' parabolas cross 0.28 eV up, which is the classical barrier to capture without light. Any error in HSE06's gap passes into these energies. This capture is at the level (0/−1), 2.70 eV above the valence-band top and 1.46 eV below the conduction-band bottom. That isn't among the levels above, since the state at a charge of 0 misses being stable by 0.32 eV where it comes nearest. In that state, with one unpaired electron and 49% of the atoms' spin on one Te, it has 3 Te at 2.61 to 2.90 Å and 5 O at 2.88 to 3.14 Å, where O had 3 Te at 1.88 to 2.93 Å and 5 O at 2.70 to 2.93 Å, and lies 0.3 Å off the site. Stiff modes rule the phonons' mean energy, so the Huang–Rhys factor is a lower bound. The hole is taken from its band's edge, though by this method it first traps itself in this crystal, by 0.35 eV, which would lower the zero-phonon line by as much. In our tests of an earlier version of this method in GaN, emission peaks were 0.15 to 0.9 eV too low, or 4 to 26% of its gap.", "At a charge of −1 at least one starting structure didn't settle, or moved atoms too far out for this cell, and is left out. The search stops at a charge of −1, though the defect may have room for more electrons. So a level may be missing, and the formation energy too high where the Fermi level is high. Runs beyond it were made, but some didn't settle or moved atoms too far out for this cell.", "Cl₂ and O₂ are taken as no richer than at 1000 K and 1 bar, and all else is at 0 K. With the Fermi level less than 0.71 eV above the valence-band top its energy is below zero, so it would form until it had pushed the Fermi level back.", "HSE06 often makes so wide a gap too narrow, by a few tenths of an eV or, in the widest, by over 2 eV, so levels may lie further from one edge or both than is given, and one just inside the true gap may be missed. The edges' error also passes into the formation energies of charged states, and of those with a shallow or localised carrier.", "The chemical potentials rest on energies at 0 K in r²SCAN, by our DFT code, of the elements, the host and any competing phases, each relaxed within its symmetry and searched for lower magnetic states in small cells. Those phases were picked from lists of known and predicted crystals by earlier calculations and learned potentials' estimates, so one may have been missed. Unmeasured cells that seem to be only the host with a little of the guest weren't counted.", "Between the charges +1 and −1 this Cl's Bader charge changes by only 0.06 e, so the carriers that make that difference probably lie mostly on the host's atoms."], "on HSE06": ["Our DFT code then relaxed the perfect cell and four of the defect's structures in HSE06, on the same lattice. The perfect cell's atoms moved by up to 0.02 Å, which gained 0.09 eV, and the defect's structures were given the same moves beforehand. The valence-band top and the gap of 4.20 eV are HSE06's by our DFT code for the crystal's own cell, whose atoms were relaxed likewise, but on a k-mesh and with its symmetry kept. That widened the gap by 0.03 eV.", "At each structure's end our DFT code searched for a lower electronic state, with the net spin free. The atoms were held in that search, so it can miss a state that is lower only once they have moved. For the states that count it found none more than 0.03 eV lower.", "With r²SCAN, VASP also relaxed the states that are stable or nearly so in a larger supercell, of 96 atoms whose images lie 12.4 Å apart, and corrected them likewise. That changed their energies by −0.05 eV at +1, −0.12 eV at 0 and +0.26 eV at −1. HSE06 wasn't run in that cell, and its energies at those charges are given the same changes. A still larger cell might move a level by up to as much again, either way. Any other charge takes the change of the nearest one that was repeated.", "As the Fermi level rises through the gap, the defect's charge goes from +1 to −1. (+1/−1) lies 2.96 eV above the valence-band top and 1.24 eV below the conduction-band bottom. It takes more than one electron at once (negative U), and there the charge 0 lies 0.41 eV higher.", "Counting from the valence-band top, the study from r²SCAN's energies, in HSE06's gap of 4.17 eV on r²SCAN's structure, has (+1/−1) at 3.02 eV.", "At a charge of +1, it has 3 Te at 2.47 to 2.93 Å and 4 O at 2.74 to 3.00 Å, where O had 3 Te at 1.87 to 2.95 Å and 4 O at 2.70 to 2.95 Å, and lies 0.3 Å off the site. At a charge of −1, it has 3 Te at 2.56 to 2.86 Å and 5 O at 2.84 to 3.11 Å, where O had 3 Te at 1.87 to 2.95 Å and 5 O at 2.70 to 2.95 Å, and lies 0.3 Å off the site, and one O atom has moved 1.0 Å off its site.", "The defect's own relaxation in HSE06 gained 0.01 eV at +1, 0.04 eV at 0 and 0.04 eV at −1.", "The following capture's numbers are only for information, and aren't settled, since one of its two states isn't counted as stable. At a charge of −1 the defect can capture a hole from the valence-band top, which frees 2.55 eV. The atoms then move, by 4.7 amu^½ Å in mass-weighted distance, and give 1.51 eV to phonons, so the emission peaks at 1.04 eV. That relaxation includes its change of +0.44 eV from the first supercell to the larger one in r²SCAN, since that cell changed the two charges' energies unequally. Of the first supercell's 1.07 eV, 0.17 eV is the correction for the cell's size, mostly for the ions' polarisation beyond it. The motion and its forces are only those within the cell. By the forces that set off that motion, the phonons' mean energy is 43 meV, and so the Huang–Rhys factor is 35. That makes the band 0.60 eV wide at half its height in the cold, and 0.73 eV at 300 K. The two states' parabolas cross 0.18 eV up, which is the classical barrier to capture without light. Any error in HSE06's gap passes into these energies. This capture is at the level (0/−1), 2.55 eV above the valence-band top and 1.65 eV below the conduction-band bottom. That isn't among the levels above, since the state at a charge of 0 misses being stable by 0.41 eV where it comes nearest. In that state, with one unpaired electron and 53% of the atoms' spin on one Te, it has 3 Te at 2.59 to 2.89 Å and 4 O at 2.86 to 2.98 Å, where O had 3 Te at 1.87 to 2.95 Å and 4 O at 2.70 to 2.95 Å, and lies 0.4 Å off the site.", "At a charge of −1 at least one starting structure didn't settle, or moved atoms too far out for this cell, and is left out. The search stops at a charge of −1, though the defect may have room for more electrons. So a level may be missing where the Fermi level is high. Runs beyond it were made, but some didn't settle or moved atoms too far out for this cell.", "HSE06 often makes so wide a gap too narrow, by a few tenths of an eV or, in the widest, by over 2 eV, so levels may lie further from one edge or both than is given, and one just inside the true gap may be missed."], "on DD-RSH-CAM": ["Our DFT code then relaxed the perfect cell and four of the defect's structures in DD-RSH-CAM, on the same lattice. The perfect cell's atoms moved by up to 0.05 Å, which gained 0.74 eV, and the defect's structures were given the same moves beforehand. The valence-band top and the gap of 4.97 eV are DD-RSH-CAM's by our DFT code for the crystal's own cell, whose atoms were relaxed likewise, but on a k-mesh and with its symmetry kept. That widened the gap by 0.08 eV. DD-RSH-CAM's share of exact exchange falls from 100% at short range to 20% at long range, which is the inverse of the crystal's electronic permittivity, and is half way between at 0.4 Å.", "At each structure's end our DFT code searched for a lower electronic state, with the net spin free. The atoms were held in that search, so it can miss a state that is lower only once they have moved. For the states that count it found none more than 0.03 eV lower.", "With r²SCAN, VASP also relaxed the states that are stable or nearly so in a larger supercell, of 96 atoms whose images lie 12.4 Å apart, and corrected them likewise. That changed their energies by −0.05 eV at +1, −0.12 eV at 0 and +0.26 eV at −1. DD-RSH-CAM wasn't run in that cell, and its energies at those charges are given the same changes. A still larger cell might move a level by up to as much again, either way. Any other charge takes the change of the nearest one that was repeated.", "As the Fermi level rises through the gap, the defect's charge goes from +1 to −1. (+1/−1) lies 3.37 eV above the valence-band top and 1.60 eV below the conduction-band bottom. It takes more than one electron at once (negative U), and there the charge 0 lies 0.49 eV higher.", "Counting from the valence-band top, the study from r²SCAN's energies, in HSE06's gap of 4.2 eV, has (+1/−1) at 3.02 eV. That puts (+1/−1) 1.15 eV below HSE06's conduction-band bottom.", "At a charge of +1, it has 3 Te at 2.44 to 2.95 Å and 4 O at 2.73 to 2.97 Å, where O had 3 Te at 1.85 to 3.00 Å and 4 O at 2.69 to 3.01 Å, and lies 0.3 Å off the site. At a charge of −1, it has 3 Te at 2.56 to 2.86 Å and 5 O at 2.87 to 3.11 Å, where O had 3 Te at 1.85 to 3.00 Å and 5 O at 2.69 to 3.01 Å, and lies 0.4 Å off the site, and one O atom has moved 1.0 Å off its site.", "The defect's own relaxation in DD-RSH-CAM gained 0.05 eV at +1, 0.15 eV at 0 and 0.19 eV at −1.", "The following capture's numbers are only for information, and aren't settled, since one of its two states isn't counted as stable. At a charge of −1 the defect can capture a hole from the valence-band top, which frees 2.88 eV. The atoms then move, by 5.0 amu^½ Å in mass-weighted distance, and give 1.58 eV to phonons, so the emission peaks at 1.30 eV. That relaxation includes its change of +0.44 eV from the first supercell to the larger one in r²SCAN, since that cell changed the two charges' energies unequally. Of the first supercell's 1.14 eV, 0.17 eV is the correction for the cell's size, mostly for the ions' polarisation beyond it. The motion and its forces are only those within the cell. By the forces that set off that motion, the phonons' mean energy is 46 meV, and so the Huang–Rhys factor is 35. That makes the band 0.63 eV wide at half its height in the cold, and 0.75 eV at 300 K. The two states' parabolas cross 0.27 eV up, which is the classical barrier to capture without light. Any error in DD-RSH-CAM's gap passes into these energies. This capture is at the level (0/−1), 2.88 eV above the valence-band top and 2.09 eV below the conduction-band bottom. That isn't among the levels above, since the state at a charge of 0 misses being stable by 0.49 eV where it comes nearest. In that state, with one unpaired electron and 52% of the atoms' spin on one Te, it has 3 Te at 2.57 to 2.91 Å and 4 O at 2.86 to 3.03 Å, where O had 3 Te at 1.85 to 3.00 Å and 4 O at 2.69 to 3.01 Å, and lies 0.4 Å off the site.", "At a charge of −1 at least one starting structure didn't settle, or moved atoms too far out for this cell, and is left out. The search stops at a charge of −1, though the defect may have room for more electrons. So a level may be missing where the Fermi level is high. Runs beyond it were made, but some didn't settle or moved atoms too far out for this cell.", "In our tests on oxides of Zn, Cd or main-group metals, DD-RSH-CAM's gap was usually wider than the measured one, in nine of them by 0.7 eV on average. So this gap may be too wide, and levels may lie nearer one edge or both than is given."]}, "run_times": ["HSE06 single point, with a search for lower states, in our DFT code, 2 runs (48 atoms): 151 to 221 s each on 8 vCPUs (AMD EPYC, Intel Xeon).", "HSE06 relaxation, with a search for lower states, in our DFT code, 5 runs (48 atoms): 140 to 744 s each on 8 vCPUs (AMD EPYC, Intel Xeon).", "HSE06 band edges of the host in our DFT code (12 atoms): 13 s on 16 vCPUs (AMD EPYC).", "HSE06 relaxation of the host's own cell in our DFT code (12 atoms): 64 s on 8 vCPUs (Intel Xeon).", "HSE06 band edges of the host in our DFT code (12 atoms): 73 s on 8 vCPUs (Intel Xeon).", "DD-RSH-CAM single point, with a search for lower states, in our DFT code, 2 runs (48 atoms): 201 to 822 s each on 8 vCPUs (AMD EPYC, Intel Xeon).", "DD-RSH-CAM relaxation, with a search for lower states, in our DFT code, 5 runs (48 atoms): 189 to 2,303 s each on 8 vCPUs (AMD EPYC, Intel Xeon).", "DD-RSH-CAM band edges of the host in our DFT code (12 atoms): 32 s on 16 vCPUs (AMD EPYC).", "DD-RSH-CAM relaxation of the host's own cell in our DFT code (12 atoms): 380 s on 8 vCPUs (Intel Xeon).", "DD-RSH-CAM band edges of the host in our DFT code (12 atoms): 66 s on 8 vCPUs (AMD EPYC).", "HSE06 single point of a reference in our DFT code, 2 runs (2 atoms): 6 to 10 s each on 8 vCPUs (AMD EPYC).", "r²SCAN single point, with a search for lower states, in our DFT code, 3 runs (48 atoms): 22 to 40 s each on 8 vCPUs (AMD EPYC, Intel Xeon).", "r²SCAN single point of a reference in our DFT code, 2 runs (2 atoms): 4 to 9 s each on 8 vCPUs (AMD EPYC)."]}